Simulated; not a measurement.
{"formula": "CdSnSb2", "space_group": "I-42d", "property": "Seebeck coefficient against doping and temperature", "of": {"carriers": "holes"}, "method": {"name": "Boltzmann equation at a constant relaxation time, on r²SCAN's bands with spin–orbit coupling and without rVV10", "program": "The DFT code and BoltzTraP2 26.3.1", "known_error": "In our tests on six undoped semimetals at 300 K, it had the wrong sign in four, and missed the measured coefficients by 9 to 177 μV/K. In later tests with the DFT code on ScAs and WSi₂, whose bands overlap by over 1 eV, it had the right signs, and missed their small coefficients by up to 7 μV/K. In our tests on 18 doped crystals with gaps under 1 eV in r²SCAN, it missed 76 measured coefficients by 24 μV/K in the median, and nine in ten by under 100."}, "notes": ["BoltzTraP2 interpolated the bands from 207 k-points that symmetry leaves distinct, and misses further points near the edges by about 2 meV.", "The undoped values hang on the gap, and the coefficient above all on the assumption that electrons and holes have the same relaxation time.", "Each mass is that of one parabolic band with as many holes and the same conductivity or Seebeck coefficient. Those are of the holes alone, and count the undoped crystal's own among them.", "The values without an axis are for grains of all orientations side by side.", "While one sign of carrier conducts, the coefficient depends on how the relaxation time changes with energy, and not on its length. The second set of values has scattering in proportion to the density of states, which in doped crystals missed measurements by more, nearly always falling short, and sometimes had the wrong sign.", "Doping only moves the Fermi level in the static crystal's bands, which is crude at 10²¹ per cm³. Phonon drag and polarons are left out, and whether the crystal can be so doped or so heated isn't calculated."], "caution": "Some of these results are doubtful; see the notes after them.", "values": {"net_doping_per_cm3": [1e+18, 1e+19, 1e+20, 1e+21], "seebeck_coefficient_microvolt_per_K": {"300 K": [20, 173, 68, null], "600 K": [-62, 126, 128, null], "900 K": [-104, -14, 166, 77]}, "seebeck_coefficient_with_scattering_by_density_of_states_microvolt_per_K": {"300 K": [-128, -91, 30, null], "600 K": [-72, -117, 15, null], "900 K": [-56, -75, -51, 6]}, "seebeck_coefficient_by_axis_microvolt_per_K": {"a": {"300 K": [32, 175, 68, null], "600 K": [-63, 131, 128, null], "900 K": [-108, -16, 165, 74]}, "c": {"300 K": [1, 168, 68, null], "600 K": [-61, 117, 128, null], "900 K": [-97, -10, 166, 81]}}, "conductivity_over_relaxation_time_1e18_per_ohm_m_s": {"300 K": [0.32, 0.91, 7.3, null], "600 K": [1.1, 1.2, 7.1, null], "900 K": [2.6, 2.5, 6.9, 50]}, "conductivity_over_relaxation_time_by_axis_1e18_per_ohm_m_s": {"a": {"300 K": [0.29, 0.89, 7.2, null], "600 K": [1.0, 1.2, 7.0, null], "900 K": [2.6, 2.4, 6.8, 48]}, "c": {"300 K": [0.38, 0.94, 7.5, null], "600 K": [1.2, 1.3, 7.3, null], "900 K": [2.8, 2.6, 7.1, 53]}}, "undoped_seebeck_coefficient_microvolt_per_K": {"300 K": -69, "600 K": -87, "900 K": -113}, "undoped_seebeck_coefficient_with_scattering_by_density_of_states_microvolt_per_K": {"300 K": -95, "600 K": -63, "900 K": -53}, "undoped_seebeck_coefficient_by_axis_microvolt_per_K": {"a": {"300 K": -66, "600 K": -89, "900 K": -117}, "c": {"300 K": -72, "600 K": -83, "900 K": -106}}, "undoped_conductivity_over_relaxation_time_1e18_per_ohm_m_s": {"300 K": 0.39, "600 K": 1.2, "900 K": 2.7}, "undoped_conductivity_over_relaxation_time_by_axis_1e18_per_ohm_m_s": {"a": {"300 K": 0.35, "600 K": 1.1, "900 K": 2.6}, "c": {"300 K": 0.47, "600 K": 1.3, "900 K": 2.8}}, "undoped_carriers_of_each_sign_per_cm3": {"300 K": 5.7e+17, "600 K": 2.8e+18, "900 K": 1e+19}, "fermi_level_below_the_valence_band_top_eV": {"300 K": [-0.04, 0.03, 0.17, null], "600 K": [-0.09, -0.02, 0.15, null], "900 K": [-0.1, -0.06, 0.11, 0.49]}, "conductivity_mass_in_electron_masses": {"300 K": [0.3, 0.32, 0.38, null], "600 K": [0.35, 0.36, 0.4, null], "900 K": [0.39, 0.39, 0.42, 0.56]}, "seebeck_mass_in_electron_masses": {"300 K": [0.38, 0.41, 0.5, null], "600 K": [0.46, 0.46, 0.54, null], "900 K": [0.53, 0.53, 0.59, 0.88]}, "highest_power_factor_over_relaxation_time_1e10_W_per_m_K2_s": {"300 K": 3.5, "600 K": 14, "900 K": 29}, "doping_at_that_power_factor_per_cm3": {"300 K": 4e+19, "600 K": 9e+20, "900 K": 1e+21}, "seebeck_coefficient_at_that_power_factor_microvolt_per_K": {"300 K": 106, "600 K": 54, "900 K": 78}, "with_a_coefficient_of_at_least_100_microvolt_per_K": {"highest_power_factor_over_relaxation_time_1e10_W_per_m_K2_s": {"600 K": 13, "900 K": 28}, "doping_at_that_power_factor_per_cm3": {"600 K": 2e+20, "900 K": 5e+20}, "seebeck_coefficient_at_that_power_factor_microvolt_per_K": {"600 K": 101, "900 K": 101}}, "gap_of_these_bands_eV": 0.02}, "structure": {"cell": {"a": 6.531, "c": 12.904}, "sites": [["Cd", "4a", 0, 0, 0], ["Sn", "4b", 0, 0, 0.5], ["Sb", "8d", 0.2481, 0.25, 0.125]], "relaxed_in": "r²SCAN+rVV10", "starting_structure": "a calculated one from the Materials Project"}, "ground_state": {"method": "r²SCAN+rVV10", "program": "dft", "energy_above_hull_meV_per_atom": 0, "magnetic_order": "none"}, "notes_on_the_results": {"notes": ["The undoped crystal's own electrons and holes change the coefficient by 10 μV/K or more up to 10¹⁹ per cm³ at 300 K, up to 10¹⁹ at 600 K and up to 10²⁰ at 900 K, and the second set's often at heavier doping and lower temperature too. Those values, of which some even have their sign reversed, hang on the gap, and on giving electrons and holes the same relaxation time. r²SCAN usually makes a gap too narrow.", "The bands have a gap of 0.02 eV, against a gap or overlap of under 0.05 eV without spin–orbit coupling. A narrow gap or an overlap can change much with the method, and these results with it.", "Within 0.3 eV of their top, the valence bands have maxima at a point near k = (0.02, 0.02, 0) (one valley) and at Γ (one valley, 0.22 eV lower). Here k is in the reciprocal axes of the conventional cell. Valleys with a barrier of under 15 meV between them count as one.", "If the real crystal has a gap, even HSE06 may leave it too narrow or closed, since the structure was relaxed without one, which can move the bonds that set it.", "A null Seebeck coefficient at one doping is where the Fermi level would lie over 0.5 eV beyond the gap, which wasn't calculated.", "The highest power factor is sought among the dopings of 10¹⁷ to 10²¹ per cm³ that give the coefficient the carriers' own sign, and leave the Fermi level within 0.5 eV of the gap. At 600 K it is still rising at one of those limits. At 600 and 900 K its coefficient is under 100 μV/K in size, so the carriers' own conduction of heat would leave a poor thermoelectric.", "The remaining notes are on the crystal's structure and ground state.", "The ground state's bands, in r²SCAN+rVV10, touch or overlap only slightly, and that functional can close a real gap."]}, "run_times": {"this_property": ["r²SCAN single point, 2 runs (8 atoms): 8 s (32 k-points) and 24 s (392 k-points) on 4 vCPUs (AMD EPYC).", "r²SCAN single point with band energies, 2 runs (8 atoms, 200 k-points): 17 s (bands at 90 k-points) and 25 s (bands at 279 k-points) on 16 vCPUs (AMD EPYC).", "r²SCAN single point with band energies, 3 runs (8 atoms, 200 k-points): from 18 s (bands at 27 k-points) to 21 s (bands at 13 k-points) on 4 vCPUs (AMD EPYC), summing to 58 s.", "r²SCAN+SOC single point with band energies, 4 runs (8 atoms, 200 k-points): from 29 s (bands at 20 k-points) to 63 s (bands at 82 k-points) on 16 vCPUs (AMD EPYC), summing to 3.1 min.", "BoltzTraP2, band interpolation and Boltzmann transport (8 atoms, 12 bands, 207 irreducible k-points): 9 s on 4 vCPUs (AMD EPYC).", "BoltzTraP2, band interpolation and search for valleys (8 atoms, 12 bands, 207 irreducible k-points): 7 s on 4 vCPUs (AMD EPYC).", "Together these used 69 vCPU-minutes."]}}